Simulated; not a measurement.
{"formula": "Y2MgSn2", "space_group": "P4/mbm", "property": "optical response and colour of a metal", "method": {"name": "r²SCAN", "program": "dft", "known_error": "In our tests on 21 metals, its reflectance near 633 nm missed the measured one by 4 percentage points in the median, but by 19 to 28 in copper, TiN and AuAl₂, and in an earlier test by 38 in VN."}, "notes": ["The spectrum is that of independent particles, without local fields or spin–orbit coupling. The free electrons' damping isn't calculated, but taken as 0.1 eV. The transitions between bands are smeared by 0.1 eV, and their lifetimes, which would smooth peaks and dips, are left out.", "A reflectance is a flat surface's at normal incidence, and the colour is that of its mirror reflection in daylight. They and ε are means over polarisations. The film is free-standing and has that mean ε, and the sunlight is AM1.5G. The sphere is far smaller than the wavelength, and a value for a range is a mean over photon energy. The dip is the lowest clear local minimum from 390 to 750 nm, and its place is only rough.", "The lowest plasmon is taken as the first energy at which ε₁ rises through zero with an ε₂ under 2, or under 5 if that zero is sharp. The strongest peak of energy loss can lie far higher. Over 8 eV ε₁ often grazes zero, so the plasmon can be many eV wide, and another zero could have counted. Its energy hasn't been tested against measurement."], "structure": {"cell": {"a": 7.662, "c": 4.502}, "sites": [["Y", "4g", 0.1749, 0.6749, 0], ["Mg", "2b", 0, 0, 0.5], ["Sn", "4h", 0.3691, 0.8691, 0.5]], "relaxed_in": "r²SCAN", "starting_structure": "a calculated one, made by putting other elements into a structure from the Materials Project or the Crystallography Open Database and relaxing it with the learned potential PET-OMat"}, "values": {"unscreened_plasma_energy_of_free_electrons_eV": 2.71, "least_unscreened_plasma_energy_over_polarisations_eV": 2.51, "polarisation_of_plasmon_and_onset": "along c", "lowest_plasmon_eV": 13.55, "interband_onset_eV": null, "reflectance_percent": {"450 nm": 47, "550 nm": 49, "633 nm": 52, "650 nm": 52}, "permittivity_at_633_nm": {"ε1": 5.4, "ε2": 23}, "dip_in_reflectance": {"wavelength_nm": 440, "reflectance_percent": 47}, "interband_ε2": {"0.5 eV": 26, "0.75 eV": 25, "1 eV": 18, "1.25 eV": 15, "1.5 eV": 15, "2 eV": 22, "3 eV": 16, "5 eV": 6.9}, "colour_CIELAB": {"L*": 76, "a*": 1, "b*": 2, "C*": 2}, "sunlight_absorbed_by_an_opaque_piece_percent": 51, "daylight_through_a_10_nm_film_percent": 24, "width_of_hyperbolic_range_eV": 0.0, "absorption_of_a_small_sphere_in_water_um2_per_um3": {"400 to 700 nm": 13, "700 to 1350 nm": 5.0}, "mean_interband_ε2_from_800_to_2500_nm": 20}, "ground_state": {"method": "r²SCAN", "program": "dft", "energy_above_hull_meV_per_atom": 15, "magnetic_order": "none"}, "notes_on_the_results": {"notes": ["The free electrons' plasma energy is 2.71 eV (2.5 across c and 3.1 along c). The plasmon is given for light polarised along c, where the crystal conducts best. That polarisation's ε₁ first rises through zero at 0.65 eV, but with an ε₂ of 16 that is too damped to count as a plasmon. The lowest zero that is sharp, or has little loss, is the plasmon at 13.55 eV.", "Up to 8 eV, the mean ε₂ of the transitions between bands has a local peak of 24 at 1.9 eV. For light polarised along c, the ε₂ of the transitions between bands is already over 1 at 0.3 eV, the lowest energy that is looked at, so no onset is given. A clear window, in which it stays under 1 just above the plasmon, is looked for only where the plasmon lies under 5 eV.", "At 633 nm, depending on the polarisation, it reflects 55% across c and 46% along c, a contrast of 9 points.", "The absorption of a small sphere of it in water has no strong, clear peak between 0.5 and 5 eV, but rises to 77 μm² per μm³ by 5 eV. The sphere's plasmon needs ε₁ near −3.5 and a small ε₂.", "From 3.08 eV to 3.76 eV, ε₁ is negative for one polarisation and positive for another, and that is the widest of several such stretches. But to count as hyperbolic it has to be larger in size than ε₂ in both, and no such range is 0.05 eV wide. Within that stretch it comes nearest at 3.54 eV, where ε is −3.2 + 15i across c and 3.7 + 17i along c."]}, "run_times": {"this_property": ["r²SCAN single point with independent-particle optics (10 atoms, 216 k-points, 155 bands, k·p interpolation between the k-points): 89 s on 4 vCPUs (AMD EPYC)."]}}